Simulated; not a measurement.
{"formula": "La3Cd2As6", "space_group": "C2/m", "property": "orbital make-up of the electronic states", "method": {"name": "r²SCAN, with Löwdin's projections of the states", "program": "our DFT code", "known_error": "In our tests on 61 crystals, our DFT code and VASP agreed within 0.05 eV on a centre and 1 point on a share nine times in ten, but another choice of orbitals often changes a share by 10 to 60% of itself, and typically moves a centre by 0.1 eV, or by 0.3 for an early metal's d and 0.7 for a metal's p."}, "notes": ["Our DFT code projects the states on free atoms' orbitals, made orthogonal by Löwdin's method, and our own script averages over energy, so counts and shares are approximate.", "A shell's centre is the mean energy of the middle 80% of its filled states, over all its element's atoms, and its marks are the means around their 10% and 90% points. Its count includes its share of the bonds, so a formally empty shell has one too.", "In our tests against measurement (in arXiv:1505.05245 and arXiv:2007.11150), r²SCAN put the d states of Zn and Cd 1.6 to 3.2 eV too high.", "Energies are from the Fermi level, and states are counted down to −12 eV, or −17 for La 5d, Cd 4d, As 4s and As 4p. A shell may have gaps between its marks, so its centre is a mean and needn't be a level. Weight in a distant band can pull a mark far out, and the centre too.", "Densities of states are of both spins, and are converged to about 5%, except beside narrow peaks and in dips. Those at the Fermi level are averaged over about 0.1 eV, so beside a steep edge they take in its tail.", "The rest of the states lies in shells that aren't named, such as most elements' outer s, or in no orbital, as between the atoms. Most metals' empty p shells aren't projected on, so their neighbours' counts and shares take in part of that weight.", "The d shell of La is wide enough to take in part of the neighbours' states, so its weight in the filled states and at the Fermi level can be too high.", "The f shell of La is empty in the free atom, so its count is mixed in from other states, and its weight in the filled states and at the Fermi level depends much on the projection."], "values": {"filled_shells": {"La 5d": {"electrons_per_atom": 2.0, "centre_eV": null, "lower_mark_eV": null, "upper_mark_eV": -1.3}, "La 4f": {"electrons_per_atom": 0.2, "centre_eV": -1.77, "lower_mark_eV": -5.5, "upper_mark_eV": -0.6}, "Cd 4d": {"electrons_per_atom": 10.0, "centre_eV": -9.19, "lower_mark_eV": -9.8, "upper_mark_eV": -8.8}, "As 4s": {"electrons_per_atom": 1.6, "centre_eV": -10.52, "lower_mark_eV": -11.7, "upper_mark_eV": -7.2}, "As 4p": {"electrons_per_atom": 3.7, "centre_eV": -2.5, "lower_mark_eV": -5.1, "upper_mark_eV": -1.1}}, "states_at_the_fermi_level_per_eV_per_atom": 0.1, "mean_states_per_eV_per_atom_in_ranges_from_the_fermi_level": {"−1.5 to 0 eV": 0.4, "−0.3 to 0 eV": 0.11, "0 to 0.3 eV": 0.11, "0 to 1.5 eV": 0.29}, "shares_at_the_fermi_level_percent": {"As 4p": 65, "La 5d": 17, "La 4f": 8, "As 4s": 6, "the rest": 4}, "states_at_the_fermi_level_per_eV_per_atom_of_its_element": {"La 5d": 0.062, "La 4f": 0.029, "Cd 4d": 0.001, "As 4s": 0.011, "As 4p": 0.12}}, "structure": {"cell": {"a": 22.043, "b": 4.098, "c": 12.325, "beta": 100.74}, "sites": [["La", "4i", 0.1089, 0, 0.5387], ["La", "4i", 0.1082, 0, 0.8672], ["La", "4i", 0.1091, 0, 0.2029], ["Cd", "4i", 0.2509, 0, 0.1038], ["Cd", "4i", 0.2509, 0, 0.3963], ["As", "2a", 0, 0, 0], ["As", "2d", 0, 0.5, 0.5], ["As", "4i", -0.0011, 0, 0.6659], ["As", "4i", 0.3314, 0, 0.61], ["As", "4i", 0.3317, 0, 0.9446], ["As", "4i", 0.3399, 0, 0.2796], ["As", "4i", 0.5009, 0, 0.1667]], "relaxed_in": "r²SCAN", "starting_structure": "a measured one from the Crystallography Open Database"}, "ground_state": {"method": "r²SCAN", "program": "our DFT code", "energy_above_hull_meV_per_atom": 15, "magnetic_order": "none"}, "notes_on_the_results": {"notes": ["Part of La 5d lies far down, among the s bands, which pull its lower mark down to −10.1 eV, and can pull its centre too, which comes out at −3.21 eV, so neither is given as a value.", "Within 1.5 eV of the Fermi level the density of states, per eV and atom and averaged over about 0.1 eV, is highest (1.24) at the lower end of that range. Within 1.5 eV of the Fermi level it is lowest (0.10) at the Fermi level."]}, "run_times": {"this_property": ["Our DFT code, r²SCAN single point with density of states (22 atoms, 243 k-points, 1,536-point k-mesh for the density of states): 5.2 min on 16 vCPUs (AMD EPYC)."]}}